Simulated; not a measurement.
{"formula": "La3Sb", "space_group": "Pm-3m", "property": "optical response and colour of a metal", "method": {"name": "r²SCAN+rVV10", "program": "dft", "known_error": "In our tests on 21 metals, its reflectance near 633 nm missed the measured one by 4 percentage points in the median, but by 19 to 28 in copper, TiN and AuAl₂, and in an earlier test by 38 in VN."}, "notes": ["The spectrum is that of independent particles, without local fields or spin–orbit coupling. The free electrons' damping isn't calculated, but taken as 0.1 eV. The transitions between bands are smeared by 0.1 eV, and their lifetimes, which would smooth peaks and dips, are left out.", "A reflectance is a flat surface's at normal incidence, and the colour is that of its mirror reflection in daylight. They and ε are means over polarisations. The film is free-standing and has that mean ε, and the sunlight is AM1.5G. The sphere is far smaller than the wavelength, and a value for a range is a mean over photon energy. The dip is the lowest clear local minimum from 390 to 750 nm, and its place is only rough.", "r²SCAN+rVV10 misplaces the f levels of La, so the transitions from or to them are unreliable.", "The lowest plasmon is taken as the first energy at which ε₁ rises through zero with an ε₂ under 2, or under 5 if that zero is sharp. The strongest peak of energy loss can lie far higher. Over 8 eV ε₁ often grazes zero, so the plasmon can be many eV wide, and another zero could have counted. Its energy hasn't been tested against measurement."], "caution": "The crystal's structure or ground state is in some doubt; see the notes after the results.", "structure": {"cell": {"a": 4.972}, "sites": [["La", "3c", 0, 0.5, 0.5], ["Sb", "1a", 0, 0, 0]], "relaxed_in": "r²SCAN+rVV10", "starting_structure": "a calculated one from the Alexandria database"}, "values": {"unscreened_plasma_energy_of_free_electrons_eV": 4.95, "lowest_plasmon_eV": 10.69, "interband_onset_eV": null, "reflectance_percent": {"450 nm": 39, "550 nm": 63, "633 nm": 69, "650 nm": 68}, "permittivity_at_633_nm": {"ε1": -12, "ε2": 15}, "dip_in_reflectance": {"wavelength_nm": 450, "reflectance_percent": 39}, "interband_ε2": {"0.5 eV": 83, "0.75 eV": 63, "1 eV": 51, "1.25 eV": 31, "1.5 eV": 18, "2 eV": 14, "3 eV": 9.6, "5 eV": 7.5}, "plasmonic_quality_−ε1/ε2_at_633_nm": 0.82, "colour_CIELAB": {"L*": 84, "a*": -2, "b*": 21, "C*": 21}, "sunlight_absorbed_by_an_opaque_piece_percent": 32, "daylight_through_a_10_nm_film_percent": 36, "absorption_of_a_small_sphere_in_water_um2_per_um3": {"400 to 700 nm": 25, "700 to 1350 nm": 3.9}, "mean_interband_ε2_from_800_to_2500_nm": 47}, "ground_state": {"method": "r²SCAN+rVV10", "program": "dft", "energy_above_hull_meV_per_atom": 73, "magnetic_order": "none"}, "notes_on_the_results": {"notes": ["The mean ε₁ first rises through zero at 2.84 eV, but with an ε₂ of 8.5 that is too damped to count as a plasmon. The lowest zero that is sharp, or has little loss, is the plasmon at 10.69 eV.", "Up to 8 eV, the mean ε₂ of the transitions between bands has a local peak of 13 at 3.7 eV. It is already over 1 at 0.3 eV, the lowest energy that is looked at, so no onset is given. A clear window, in which it stays under 1 just above the plasmon, is looked for only where the plasmon lies under 5 eV.", "Between 0.5 and 5 eV, a small sphere of it in water absorbs with its most prominent peak at 2.61 eV, where its cross-section for each volume is 43 μm² per μm³ and ε is −3.1 + 6.5i. By 5 eV that cross-section has risen further, to 69. The sphere's plasmon needs ε₁ near −3.5 and a small ε₂.", "The remaining notes are on the crystal's structure and ground state.", "Another structure of this formula, one built by analogy with a form of Y₃Sb, in space group P4_2/n, lies 45 meV per atom below the crystal."]}, "run_times": {"this_property": ["r²SCAN+rVV10 single point with independent-particle optics (4 atoms, 500 k-points, 97 bands, k·p interpolation between the k-points): 36 s on 4 vCPUs (Intel Xeon)."]}}